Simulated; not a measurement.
{"formula": "Cs3Sn2Br4Cl3", "space_group": "Immm", "property": "effective masses", "method": {"name": "r²SCAN+rVV10 without spin–orbit coupling or phonons, as the bare bands' conductivity masses, averaged over each edge's carriers at 300 K", "program": "The DFT code and BoltzTraP2 26.3.1", "known_error": "In our tests against HSE06 with spin–orbit coupling, r²SCAN's mean masses were 8% off for the electrons of 12 semiconductors and 13% off for the holes of nine, which were mostly too light."}, "notes": ["A carrier's mass is the harmonic mean over directions.", "The distance to the next band is the least at one k-point, among the states within 0.1 eV of the edge.", "Spin–orbit coupling on its heavy atoms can change the masses markedly.", "Values are capped at 50 mₑ. A heavier mass is only rough, and the interpolation's noise can make it far too light.", "Coordinates of k are in the reciprocal axes of the conventional cell.", "The remaining notes are on the crystal's structure and ground state.", "With spin–orbit coupling a gap in r²SCAN+rVV10 is usually too narrow, so it needn't be nearer the real one than the gap without."], "caution": "The crystal's structure or ground state is in some doubt; see the notes after the results.", "values": {"electron_mass_mₑ": 0.2, "electron_masses_by_direction_mₑ": {"along b": 0.072, "along a": 0.97, "along c": "over 50"}, "electron_density_of_states_mass_mₑ": 0.82, "effective_density_of_conduction_states_at_300_K_per_cm3": 1.9e+19, "conduction_bottom_at": "zone-boundary point k = (0.5, 0.5, 0)", "distance_to_the_next_conduction_band_eV": 0.19, "hole_mass_mₑ": 0.18, "hole_masses_by_direction_mₑ": {"along b": 0.099, "along a": 0.15, "along c": "over 50"}, "hole_density_of_states_mass_mₑ": 0.49, "effective_density_of_valence_states_at_300_K_per_cm3": 8.6e+18, "valence_top_at": "zone-boundary point k = (0.5, 0.5, 0)", "distance_to_the_next_valence_band_eV": 0.42}, "structure": {"cell": {"a": 5.521, "b": 5.759, "c": 28.812}, "sites": [["Cs", "2a", 0, 0, 0], ["Cs", "4i", 0, 0, 0.1785], ["Sn", "4i", 0, 0, 0.4031], ["Br", "4i", 0, 0, 0.3016], ["Br", "4j", 0.5, 0, 0.0916], ["Cl", "2c", 0.5, 0.5, 0], ["Cl", "4j", 0.5, 0, 0.4057]], "relaxed_in": "r²SCAN+rVV10", "starting_structure": "a calculated one from the Alexandria database"}, "ground_state": {"method": "r²SCAN+rVV10", "program": "dft", "energy_above_hull_meV_per_atom": 16, "magnetic_order": "none"}, "notes_on_the_results": {"notes": ["Electrons, whose edge lies at the zone-boundary point k = (0.5, 0.5, 0): 0.072 mₑ along b, 0.97 along a and 500 along c, with a harmonic mean of 0.20. Their density-of-states mass, with all bands and valleys, is 0.82 mₑ. At the edge's own wavevector, the next band lies 0.26 eV higher. Among the states within 0.1 eV of the edge, that vertical distance falls to about 0.19 eV.", "Holes, whose edge lies at the zone-boundary point k = (0.5, 0.5, 0): 0.099 mₑ along b, 0.15 along a and over 30000 along c, with a harmonic mean of 0.18. Their density-of-states mass, with all bands and valleys, is 0.49 mₑ. At the edge's own wavevector, the next band lies 0.44 eV lower. Among the states within 0.1 eV of the edge, that vertical distance falls to about 0.42 eV.", "The remaining notes are on the crystal's structure and ground state.", "The crystal's relaxation began in space group Imm2 with 12 atoms in the primitive cell, and ended within 0.03 Å of the higher symmetry of space group Immm.", "At its size, the gap in r²SCAN+rVV10 is typically 20 to 40% too narrow, by our tests, and can be under half the real one."]}, "run_times": {"this_property": ["r²SCAN+rVV10 single point with band energies, 6 runs (12 atoms, 25 k-points): from 13 s (bands at 33 k-points) to 72 s (bands at 320 k-points) on 16 vCPUs (Intel Xeon), summing to 3.5 min.", "r²SCAN+rVV10 single point with band energies (12 atoms, 25 k-points, bands at 1 k-point): 9 s on 4 vCPUs (Intel Xeon).", "BoltzTraP2, band interpolation and Boltzmann transport (12 atoms, 5 bands, 539 irreducible k-points): 7 s on 4 vCPUs (AMD EPYC).", "Together these used 57 vCPU-minutes."]}}